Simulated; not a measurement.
{"formula": "La4Cu6MgS10", "space_group": "P-1", "property": "dielectric response", "method": {"name": "r²SCAN perturbation theory, at 0 K", "program": "dft", "known_error": "In our tests against measurements, in r²SCAN, electronic permittivities over 5, in transition metals' compounds, were typically 16% too high (12 crystals), and static ones under 20 in those compounds were 13% off (10, mostly measured at room temperature)."}, "notes": ["Our six compounds of Cu had electronic permittivities 15 to 38% too high.", "The indices and the reflectance, at normal incidence, hold well below the gap and above the vibrations, and the polarisability is by Clausius and Mossotti's relation. A single permittivity is a mean over directions, and the single index and the reflectance follow from the mean electronic permittivity. The principal indices are listed lowest first, and the birefringence is their spread.", "Tensors have x along a and y in the plane of a and b, and a Born tensor is that of the atom at its site's listed position, with a row for each direction of the field. An element's sites are numbered in the structure's order.", "The listed frequencies are harmonic, at Γ and transverse, with each degenerate set given once. Stability away from Γ wasn't calculated.", "The remaining notes are on the crystal's structure and ground state.", "r²SCAN puts Cu's and Ag's filled d levels too high, so such a compound's gap is typically 0.6 to 1.1 eV too narrow, and can close."], "caution": "Some of these results are doubtful; see the notes after them.", "values": {"static_permittivity": 18.3, "electronic_permittivity": 8.13, "ionic_permittivity": 10.2, "refractive_index": 2.85, "principal_refractive_indices": [2.798, 2.863, 2.894], "birefringence": 0.095, "reflectance_below_the_gap": 0.231, "electronic_polarisability_Å3_per_formula_unit": 68.5, "static_permittivity_tensor": [[18.3, 0.7, -0.1], [0.7, 18.6, 0], [-0.1, 0, 18.2]], "electronic_permittivity_tensor": [[7.91, 0, -0.18], [0, 8.23, 0.08], [-0.18, 0.08, 8.26]], "born_charges_e": [{"site": "La1", "mean": 4.54, "tensor": [[4.44, -0.07, 0.09], [-0.15, 4.64, -0.05], [-0.01, 0.42, 4.55]]}, {"site": "La2", "mean": 4.44, "tensor": [[4.38, 0.13, -0.16], [0.3, 4.74, -0.07], [-0.28, -0.31, 4.21]]}, {"site": "Cu1", "mean": 0.66, "tensor": [[0.42, 0.03, 0.07], [0.07, 0.69, 0.2], [0.04, 0.14, 0.88]]}, {"site": "Cu2", "mean": 0.56, "tensor": [[0.63, 0.13, 0.02], [0.23, 0.62, -0.15], [0.15, -0.11, 0.42]]}, {"site": "Cu3", "mean": 0.74, "tensor": [[0.56, -0.02, 0.04], [-0.15, 0.75, 0], [0.01, -0.02, 0.91]]}, {"site": "Mg", "mean": 2.53, "tensor": [[2.5, 0.15, 0.22], [-0.05, 2.59, 0.01], [0.23, -0.3, 2.49]]}, {"site": "S1", "mean": -2.44, "tensor": [[-2.39, -0.62, -0.17], [-0.71, -2.59, 0.02], [-0.11, 0.08, -2.32]]}, {"site": "S2", "mean": -2.35, "tensor": [[-2.39, 0.52, -0.19], [0.63, -2.39, -0.08], [-0.16, -0.09, -2.28]]}, {"site": "S3", "mean": -2.41, "tensor": [[-2.2, -0.49, 0.33], [-0.44, -2.64, -0.09], [0.28, -0.26, -2.4]]}, {"site": "S4", "mean": -2.35, "tensor": [[-2.29, 0.26, -0.25], [0.25, -2.28, 0.02], [-0.15, 0.03, -2.47]]}, {"site": "S5", "mean": -2.66, "tensor": [[-2.42, 0.07, 0.1], [0, -2.83, 0.21], [0.13, 0.29, -2.74]]}], "infrared_active_frequencies_cm-1": [69, 73, 78, 87, 92, 95, 101, 104, 111, 123, 132, 142, 162, 168, 174, 189, 199, 206, 214, 222, 229, 232, 250, 256, 265, 269, 275, 288, 305, 334], "permittivity_that_each_adds": [0.05, 0.14, 0.01, 0.09, 0.02, 0.29, 0.19, 0.27, 0.76, 0.66, 0.05, 0.19, 0.48, 0.92, 0.74, 1.09, 1.39, 0.48, 0.33, 0.58, 0.6, 0.26, 0.25, 0.05, 0.13, 0.07, 0.0, 0.04, 0.01, 0.05], "other_optical_frequencies_cm-1": [57, 70, 74, 81, 84, 90, 93, 98, 105, 111, 116, 120, 129, 139, 145, 183, 196, 214, 217, 222, 229, 235, 244, 256, 272, 279, 288, 295, 303, 337], "highest_polar_longitudinal_frequency_cm-1": 341}, "structure": {"cell": {"a": 6.612, "b": 7.306, "c": 8.825, "alpha": 83.71, "beta": 74.27, "gamma": 90}, "sites": [["La", "2i", 0.2231, 0.4269, 0.672], ["La", "2i", 0.4409, 0.0902, 0.2529], ["Cu", "2i", 0.0577, 0.8399, 0.5503], ["Cu", "2i", 0.1666, 0.4044, 0.0735], ["Cu", "2i", 0.2795, 0.7014, 0.1556], ["Mg", "1a", 0, 0, 0], ["S", "2i", 0.0311, 0.9123, 0.2838], ["S", "2i", 0.18, 0.4067, 0.3317], ["S", "2i", 0.182, 0.6921, 0.919], ["S", "2i", 0.3697, 0.2049, 0.9259], ["S", "2i", 0.4104, 0.7707, 0.4996]], "relaxed_in": "r²SCAN", "starting_structure": "a guess, made by putting other elements into another crystal's structure, and relaxing or resizing it with learned potentials"}, "ground_state": {"method": "r²SCAN", "program": "dft", "energy_above_hull_meV_per_atom": 5, "magnetic_order": "none"}, "notes_on_the_results": {"notes": ["The k-mesh may be coarse for the vibrations. It wasn't refined further, since a small error in their forces would change the static permittivity by under 4%.", "Of the 10.2 that the ions add to the mean permittivity, 1.39 comes from the vibration at 199 cm⁻¹ (kinetic energy 72% S and 18% Cu), 1.09 from that at 189 cm⁻¹ (85% S) and 0.92 from that at 168 cm⁻¹ (39% Mg, 35% S, 16% La and 11% Cu). The lowest vibration that adds 0.1 or more is at 73 cm⁻¹ (74% Cu and 19% La), and adds 0.14. The polar vibrations' mean frequency, weighted by what each adds and taken over inverse squares, is 153 cm⁻¹.", "The lowest optical vibration's kinetic energy is 92% Cu, and the highest one's 94% S.", "The structure's symmetry forbids piezoelectricity."]}, "run_times": {"this_property": ["r²SCAN DFPT Γ-point phonons, permittivity and Born charges with their ground state (21 atoms, 48 k-points, further k-points of its own for the field's response): 97 s on 16 vCPUs (AMD EPYC)."]}}